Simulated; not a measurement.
{"formula": "Cu2SnSeS2", "space_group": "Cmc2_1", "property": "dielectric response", "method": {"name": "r²SCAN perturbation theory, at 0 K", "program": "dft", "known_error": "In our tests against measurements, in r²SCAN, electronic permittivities were typically 5% off (81 crystals)."}, "notes": ["HSE06, or a U, can also open a gap in a crystal that is really a metal, and an insulator's response then doesn't apply to it.", "The remaining notes are on the crystal's structure and ground state.", "The ground state's two gaps alone don't show whether spin–orbit coupling has inverted the bands.", "r²SCAN puts Cu's and Ag's filled d levels too high, so such a compound's gap is typically 0.6 to 1.1 eV too narrow, and can close."], "values": {"static_permittivity": null, "electronic_permittivity": null, "ionic_permittivity": null, "refractive_index": null, "principal_refractive_indices": null, "birefringence": null, "reflectance_below_the_gap": null, "electronic_polarisability_Å3_per_formula_unit": null, "static_permittivity_tensor": null, "electronic_permittivity_tensor": null, "born_charges_e": null, "infrared_active_frequencies_cm-1": null, "permittivity_that_each_adds": null, "other_optical_frequencies_cm-1": null, "highest_polar_longitudinal_frequency_cm-1": null}, "structure": {"cell": {"a": 11.633, "b": 6.73, "c": 6.45}, "sites": [["Cu", "8b", 0.1802, 0.1549, 0], ["Sn", "4a", 0, 0.3101, 0.4665], ["Se", "4a", 0, 0.3096, 0.8744], ["S", "8b", 0.1775, 0.1559, 0.3555]], "relaxed_in": "r²SCAN", "starting_structure": "a calculated one from the Alexandria database"}, "ground_state": {"method": "r²SCAN", "program": "dft", "energy_above_hull_meV_per_atom": 31, "magnetic_order": "none"}, "notes_on_the_results": {"notes": ["No permittivity is given. In r²SCAN the crystal has no gap, so it screens a steady field completely.", "The crystal has no gap in r²SCAN, and a separate run found one of 0.60 eV in HSE06. Band gap in HSE06, with spin–orbit coupling: 0.60 eV, against 0.60 eV without it."]}}